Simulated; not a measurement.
{"formula": "CaS", "space_group": "Fm-3m", "property": "Bader charges", "method": {"name": "r²SCAN, with Bader's analysis of the density", "program": "our DFT code", "known_error": "In our tests on over 100 crystals, our DFT code's and VASP's mean charges of an element differed by 0.01 e in the median, and by about 0.3 e at most, in perchlorates, where our DFT code's match a calculation with all the electrons."}, "notes": ["A Bader charge is not an oxidation state: in a salt it's usually smaller, and in an alloy it also counts how the atoms share the space.", "Our own script averages the atoms' charges, and gives any maximum of the density on a bond between two like atoms of a non-metal or metalloid to those atoms.", "The remaining notes are on the crystal's structure and ground state.", "The gap in r²SCAN is typically 20 to 30% too narrow, by our tests."], "values": {"mean_charges_e": {"Ca": 1.52, "S": -1.52}, "mean_basin_volumes_Å3": {"Ca": 13.3, "S": 32.9}}, "structure": {"cell": {"a": 5.696}, "sites": [["Ca", "4a", 0, 0, 0], ["S", "4b", 0.5, 0.5, 0.5]], "relaxed_in": "r²SCAN", "starting_structure": "a measured one from the Crystallography Open Database"}, "ground_state": {"method": "r²SCAN", "program": "our DFT code", "energy_above_hull_meV_per_atom": 0, "magnetic_order": "none"}, "run_times": {"this_property": ["Our DFT code, r²SCAN single point with Bader charges (2 atoms, 9×9×9 k-mesh): 2 s on 4 vCPUs (AMD EPYC)."]}}